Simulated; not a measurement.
{"material": "amorphous La₀.₉Al₀.₁O₀.₉₁N₀.₃₉ on Si", "family": "amorphous insulators on silicon, germanium and other cubic channels", "design": {"channel": "Si", "host": "La", "guest": "Al", "share": 0.1, "nitrogen": 0.3}, "what": "one cell of amorphous La₀.₉Al₀.₁O₀.₉₁N₀.₃₉", "formula": "Al4La36N16O36", "method": "Quenched from the melt with the learned potential PET-MAD, which also gave the vibrations, and relaxed with its cell in r²SCAN (our DFT code). The gap with vibrations is from one snapshot, so its difference from the gap at rest is noisy. A gap is at Γ. It passes over one filled level for every 20 anions, and up to as many empty ones that are spread over fewer than ten atoms. The optical permittivity is from r²SCAN in VASP.", "check_against_measurements": {"summary": "This method failed its check, against internal photoemission from one group on 12 channels and photoemission from seven groups on silicon. Between channels, a change in the insulator's conduction edge over the channel's valence edge was 0.68 eV off (root mean square), where 0.5 was allowed and predicting no change gives 0.70. A change of insulator was 0.69 eV off for electrons, against 0.64, and 0.87 for holes, against 0.92. Without silica, both were about twice as far off as predicting no change. Against internal photoemission, the conduction edges of insulators other than silica lay 0.5 eV too low on silicon, on average, and 0.5 eV too high on germanium. Barriers for holes were 0.7 eV too high on average, and Al₂O₃'s and HfO₂'s on silicon 0.9 to 2.3 eV too high. Nine of the alloy channels weren't compared, SiGe among them. The channel's gap, which the barrier for electrons subtracts, is unchecked, as are the density, the permittivity and the bonds.", "properties": {}}, "caveats": ["By our own rule, a cell is partly crystallised if its cations' strongest Bragg peak is over half a perfect crystal's. Glassy ones have 0.15 to 0.4 of it, and some lie between.", "The hybrid's gaps of these glasses can miss those of real films by about 2 eV either way. Silica's is 9.9 eV against a measured 8.9 (Afanas'ev and Stesmans, 2000)."], "quench_ps": 13.8, "partly_crystallised": false, "density_g_cm3": 5.574, "optical_permittivity_zz": 4.996, "gap_ev": {"r2scan": 1.913, "hse06": 2.588, "dielectric_dependent_pbe0": 2.975, "dielectric_dependent_pbe0_with_vibrations": 2.834}, "cations": {"Al": {"anions_around": 4.0, "median_bond_angstrom": 1.827}, "La": {"anions_around": 5.389, "median_bond_angstrom": 2.446}}, "largest_force_left_ev_angstrom": 0.025, "structure_from_learned_potential": {"lattice_angstrom": [[12.015, 0.0, 0.0], [0.0, 12.015, 0.0], [0.0, 0.0, 12.015]], "sites_fractional": [["La", 0.0607, 0.4325, 0.916], ["Al", 0.5414, 0.0092, 0.7184], ["La", 0.8874, 0.2554, 0.4105], ["N", 0.2587, 0.3788, 0.2866], ["La", 0.8553, 0.3176, 0.1084], ["La", 0.1386, 0.7104, 0.7546], ["N", 0.6924, 0.6, 0.0703], ["O", 0.498, 0.5827, 0.8866], ["La", 0.344, 0.1717, 0.8609], ["La", 0.6746, 0.4899, 0.526], ["La", 0.3888, 0.4988, 0.4413], ["La", 0.5639, 0.4179, 0.9763], ["N", 0.6665, 0.0882, 0.6744], ["N", 0.9046, 0.7106, 0.9631], ["La", 0.8616, 0.706, 0.3542], ["La", 0.0707, 0.0791, 0.9465], ["O", 0.2044, 0.8764, 0.2255], ["La", 0.3364, 0.0238, 0.2159], ["N", 0.682, 0.6398, 0.3854], ["O", 0.1798, 0.7709, 0.9505], ["O", 0.9362, 0.0975, 0.8083], ["O", 0.4498, 0.8492, 0.3263], ["La", 0.3178, 0.7286, 0.245], ["La", 0.0488, 0.7689, 0.0962], ["N", 0.7249, 0.8911, 0.3491], ["La", 0.6185, 0.0887, 0.9944], ["La", 0.8049, 0.5719, 0.8169], ["O", 0.4274, 0.5556, 0.2509], ["N", 0.2138, 0.0231, 0.8002], ["La", 0.5047, 0.7074, 0.7267], ["O", 0.1789, 0.0739, 0.5366], ["La", 0.2932, 0.9417, 0.6343], ["La", 0.9908, 0.4579, 0.5812], ["O", 0.3243, 0.7778, 0.7723], ["La", 0.32, 0.6175, 0.9731], ["O", 0.4262, 0.7827, 0.0677], ["N", 0.7033, 0.1772, 0.425], ["La", 0.0996, 0.9551, 0.3889], ["O", 0.9692, 0.8438, 0.2674], ["O", 0.9254, 0.6081, 0.1885], ["O", 0.0251, 0.2608, 0.0141], ["N", 0.2743, 0.097, 0.0349], ["La", 0.5351, 0.2121, 0.5558], ["La", 0.2612, 0.2291, 0.4386], ["O", 0.4383, 0.153, 0.3936], ["O", 0.18, 0.5755, 0.6085], ["N", 0.9185, 0.2499, 0.6023], ["O", 0.5376, 0.0514, 0.1643], ["O", 0.5128, 0.8886, 0.6319], ["La", 0.2673, 0.426, 0.6938], ["O", 0.9249, 0.0553, 0.3875], ["La", 0.0825, 0.1649, 0.6762], ["La", 0.1654, 0.2484, 0.1611], ["O", 0.8488, 0.4464, 0.4505], ["O", 0.5632, 0.3957, 0.3957], ["O", 0.7277, 0.4207, 0.7095], ["O", 0.651, 0.3524, 0.1444], ["O", 0.0201, 0.6173, 0.4467], ["O", 0.2381, 0.6265, 0.3892], ["Al", 0.3213, 0.4717, 0.182], ["La", 0.6201, 0.5267, 0.2404], ["O", 0.1851, 0.2909, 0.8101], ["O", 0.4272, 0.1016, 0.678], ["La", 0.5676, 0.7791, 0.4651], ["La", 0.8582, 0.9907, 0.2078], ["Al", 0.1506, 0.6741, 0.4979], ["La", 0.6063, 0.7373, 0.9732], ["N", 0.5039, 0.6134, 0.5597], ["La", 0.598, 0.8723, 0.2064], ["O", 0.2083, 0.545, 0.8415], ["O", 0.5334, 0.2418, 0.9118], ["O", 0.7729, 0.1421, 0.1121], ["La", 0.318, 0.9061, 0.9343], ["O", 0.3907, 0.3454, 0.57], ["O", 0.7083, 0.9087, 0.036], ["La", 0.8392, 0.874, 0.8899], ["N", 0.8758, 0.4619, 0.9771], ["O", 0.9946, 0.3331, 0.2479], ["N", 0.1533, 0.8132, 0.5569], ["La", 0.0859, 0.5084, 0.284], ["N", 0.2069, 0.5756, 0.1374], ["Al", 0.8484, 0.5966, 0.0583], ["N", 0.7016, 0.7476, 0.8028], ["N", 0.1879, 0.1162, 0.2942], ["La", 0.7934, 0.2266, 0.7412], ["O", 0.5027, 0.9834, 0.8628], ["O", 0.1459, 0.3356, 0.5727], ["La", 0.5859, 0.2171, 0.2788], ["O", 0.987, 0.5362, 0.7563], ["O", 0.9676, 0.9455, 0.0403], ["La", 0.767, 0.0157, 0.5049], ["O", 0.3876, 0.4334, 0.0548]]}, "structure_after_r2scan": {"lattice_angstrom": [[12.091, 0.167, -0.118], [0.167, 11.982, -0.068], [-0.118, -0.068, 12.153]], "sites_fractional": [["La", 0.0519, 0.4378, 0.9161], ["Al", 0.5413, 0.0056, 0.7186], ["La", 0.8852, 0.2588, 0.4032], ["N", 0.2629, 0.3769, 0.2843], ["La", 0.8569, 0.319, 0.1087], ["La", 0.1405, 0.7214, 0.7586], ["N", 0.7107, 0.6534, 0.12], ["O", 0.5032, 0.5778, 0.9022], ["La", 0.3393, 0.1698, 0.8567], ["La", 0.6762, 0.4904, 0.5278], ["La", 0.3929, 0.5002, 0.4469], ["La", 0.5554, 0.4046, 0.9841], ["N", 0.6658, 0.0789, 0.6702], ["N", 0.9165, 0.6993, 0.9577], ["La", 0.8573, 0.7037, 0.3376], ["La", 0.0693, 0.0784, 0.9417], ["O", 0.2076, 0.875, 0.2291], ["La", 0.338, 0.0189, 0.2079], ["N", 0.6833, 0.6428, 0.3947], ["O", 0.1829, 0.7755, 0.9497], ["O", 0.9464, 0.1079, 0.7988], ["O", 0.4606, 0.8438, 0.3289], ["La", 0.3236, 0.7271, 0.2551], ["La", 0.0577, 0.7645, 0.0963], ["N", 0.7316, 0.8903, 0.3502], ["La", 0.6185, 0.0824, 0.9954], ["La", 0.7914, 0.5545, 0.8186], ["O", 0.4306, 0.5509, 0.2522], ["N", 0.2115, 0.0225, 0.7943], ["La", 0.5031, 0.7029, 0.7321], ["O", 0.1818, 0.0759, 0.5297], ["La", 0.2909, 0.9406, 0.6319], ["La", 0.9888, 0.462, 0.573], ["O", 0.3212, 0.7734, 0.7719], ["La", 0.3182, 0.615, 0.9779], ["O", 0.4199, 0.7796, 0.0687], ["N", 0.7022, 0.181, 0.421], ["La", 0.1006, 0.9585, 0.3804], ["O", 0.971, 0.8432, 0.2581], ["O", 0.9452, 0.6045, 0.1801], ["O", 0.0254, 0.2672, 0.0107], ["N", 0.2744, 0.0908, 0.0308], ["La", 0.5361, 0.2142, 0.5647], ["La", 0.263, 0.229, 0.436], ["O", 0.4433, 0.1594, 0.4033], ["O", 0.1639, 0.5826, 0.6133], ["N", 0.914, 0.2474, 0.5921], ["O", 0.543, 0.0522, 0.1657], ["O", 0.5046, 0.8824, 0.6404], ["La", 0.2571, 0.4282, 0.6937], ["O", 0.9268, 0.0603, 0.3693], ["La", 0.0825, 0.1687, 0.6687], ["La", 0.168, 0.2506, 0.1586], ["O", 0.8481, 0.4505, 0.4409], ["O", 0.5627, 0.4011, 0.4035], ["O", 0.7102, 0.409, 0.7087], ["O", 0.6519, 0.3564, 0.1517], ["O", 0.0172, 0.624, 0.4418], ["O", 0.2374, 0.6294, 0.3976], ["Al", 0.3237, 0.4709, 0.1846], ["La", 0.6242, 0.5323, 0.2475], ["O", 0.1811, 0.2949, 0.8067], ["O", 0.4273, 0.1026, 0.6812], ["La", 0.5749, 0.7847, 0.4752], ["La", 0.8604, 0.9891, 0.1914], ["Al", 0.1435, 0.6791, 0.4998], ["La", 0.6022, 0.7377, 0.9824], ["N", 0.5065, 0.6167, 0.5632], ["La", 0.6084, 0.8654, 0.2131], ["O", 0.1997, 0.5476, 0.8449], ["O", 0.5242, 0.2383, 0.9124], ["O", 0.7845, 0.143, 0.0859], ["La", 0.3215, 0.9056, 0.9318], ["O", 0.386, 0.3496, 0.5743], ["O", 0.7136, 0.9077, 0.0377], ["La", 0.8387, 0.8578, 0.8922], ["N", 0.8493, 0.4665, 0.9838], ["O", 0.9999, 0.3349, 0.247], ["N", 0.1483, 0.8205, 0.556], ["La", 0.0927, 0.5104, 0.2855], ["N", 0.2135, 0.5828, 0.1429], ["Al", 0.8498, 0.6066, 0.0629], ["N", 0.6937, 0.7348, 0.8152], ["N", 0.1953, 0.1164, 0.287], ["La", 0.795, 0.221, 0.7328], ["O", 0.5059, 0.9786, 0.8615], ["O", 0.1426, 0.3398, 0.5646], ["La", 0.5775, 0.2205, 0.2835], ["O", 0.9674, 0.4996, 0.7565], ["O", 0.9699, 0.9409, 0.031], ["La", 0.7754, 0.0212, 0.4925], ["O", 0.3818, 0.4265, 0.0573]]}, "run_times": ["r²SCAN and HSE06 on the channel's crystal in our DFT code (8 atoms): 26 s on 16 vCPUs (Intel Xeon).", "melt, quench and vibrations of the glass with PET-MAD, 6 runs (92 atoms): 1,644 to 2,955 s each on 4 vCPUs (AMD EPYC).", "r²SCAN relaxation of the glass in our DFT code, 6 runs (92 atoms): 288 to 841 s each on 16 vCPUs (AMD EPYC, Intel Xeon).", "levels of the glass in our DFT code, once with HSE06 and twice with dielectric-dependent PBE0, 6 runs (92 atoms): 302 to 746 s each on 16 vCPUs (AMD EPYC, Intel Xeon).", "melt and quench of the insulator on the channel with PET-MAD, 10 runs (208 atoms): 498 to 1,017 s each on 16 vCPUs (AMD EPYC, Intel Xeon).", "r²SCAN relaxation of the stack in our DFT code, 10 runs (208 atoms): 173 to 416 s each on 16 vCPUs (AMD EPYC, Intel Xeon)."]}